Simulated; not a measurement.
{"material": "V₂AlC on AlP(110)", "family": "metallic compounds on III–V and II–VI semiconductors", "design": {"semiconductor": "AlP", "face": "(110)", "contact": "V2AlC"}, "name": "V₂AlC on AlP(110)", "semiconductor": "AlP", "semiconductor_face": "(110)", "contact": "V2AlC", "contact_structure": "MAX phase", "contact_space_group": "P6_3/mmc", "spin": "none, so any magnetic order is left out", "terminating_element": null, "segregated_element": null, "method": "Periodic cells of alternating semiconductor and contact, each with two interfaces and its own orientation of the contact, which takes the strain. The learned potential PET-MAD chose each cell's endings and arrangement. Our DFT code then relaxed all but the semiconductor's middle in r²SCAN (PAW, 480 eV). A barrier joins r²SCAN's Fermi level to the bulk's HSE06 band edges through the electrostatic potential in that middle, with spin–orbit coupling in the valence edge. It and the interface energy are means of the cell's two interfaces. The interface energy is against the bulk semiconductor and the strained contact, whose strain energy is the learned potential's, at the chemical potentials given, which are in the middle of any range that is left free, and against the pure element for any added atoms. That with no reservoir has each cell at the potentials that favour it least, of those that the two crystals allow. A relaxation has settled once its forces are under 0.12 eV/Å and the next step promises under 0.03 eV, or once they are under 0.35 eV/Å and two steps have gained under 0.03 eV.", "check_against_measurements": {"summary": "This method failed its comparison with measurements on such contacts. Against 47 published barriers of cleanly laid contacts on III–V crystals, nearly all pure metals and two on an antimony-covered face, it was 0.30 eV off (root mean square), and 0.19 eV too low on average. The difference between two contacts on one crystal was 0.22 eV off, which is worse than the 0.17 eV of predicting none, though the difference between two semiconductors under one metal did beat that. These compounds, the ordered alloys and interface energies are unchecked. So these values are this method's, and aren't known to be a real contact's.", "properties": {}}, "notes": ["every interface is clean and at 0 K; the search lets the outer 3 to 4 Å of each crystal mix, which for a reactive metal can take up most or all of the contact, as that may be only 11 Å thick", "the search is short and can miss the lowest arrangement, and the barriers have no image lowering or band bending", "the k-mesh is shifted to leave out the zone's centre, so states at a band's very edge aren't sampled; a negative barrier means that the Fermi level lies in the band, and its size is rough", "VASP supplied the band edges' small steps from the k-mesh to the true extrema, and the spin–orbit shift"], "electron_barrier_eV": 0.44, "hole_barrier_eV": 1.82, "hse06_band_gap_eV": 2.26, "interface_energy_J_per_m2": 0.92, "interface_energy_with_no_reservoir_J_per_m2": 1.95, "values_are": "means over the cells", "cells_without_a_result": 0, "barrier_standard_error_eV": 0.1, "barrier_standard_error_is": "from the 0.14 eV by which such a contact's cells usually scatter", "chemical_potentials_against_the_elements_eV": {"Al": -0.75, "P": -0.75, "V": -0.43, "C": -0.86}, "cells": [{"contact_face": "(0001)", "contact_strains_percent": [6.7, 0.1], "area_angstrom2": 84.7, "formula": "C33Al82P64V66", "electron_barrier_eV": 0.48, "hole_barrier_eV": 1.77, "interface_energy_J_per_m2": 0.77, "k_mesh": [4, 2, 1], "largest_force_eV_per_angstrom": 0.055, "relaxation_settled": true, "thickest_mixed_layer_angstrom": 0.0, "contact_atoms": 121, "contact_atoms_over_3.6_angstrom_from_the_semiconductors": 77, "structure_from_the_learned_potential": {"lattice_angstrom": [[7.738, 0.0, 0.0], [0.0, 10.944, 0.0], [0.401, 1.407, 46.586]], "species": ["V", "V", "V", "V", "V", "V", "V", "V", "V", "V", "V", "C", "C", "C", "C", "C", "C", "C", "C", "C", "C", "C", "V", "V", "V", "V", "V", "V", "V", "V", "V", "V", "V", "P", "P", "P", "P", "P", "Al", "P", "Al", "Al", "Al", "Al", "Al", "Al", "P", "Al", "P", "P", "P", "P", "P", "Al", "Al", "P", "P", "Al", "Al", "Al", "Al", "Al", "Al", "P", "P", "P", "P", "Al", "P", "Al", "P", "Al", "P", "Al", "P", "Al", "P", "Al", "P", "Al", "P", "Al", "P", "Al", "P", "Al", "P", "Al", "P", "Al", "P", "Al", "P", "Al", "P", "Al", "P", "Al", "P", "Al", "P", "Al", "P", "Al", "P", "Al", "P", "Al", "P", "Al", "P", "Al", "P", "Al", "P", "Al", "P", "Al", "P", "Al", "P", "Al", "P", "P", "P", "P", "P", "Al", "Al", "Al", "Al", "Al", "Al", "P", "P", "Al", "Al", "P", "P", "P", "P", "P", "P", "Al", "Al", "Al", "Al", "Al", "Al", "Al", "P", "Al", "P", "P", "P", "P", "P", "V", "V", "V", "V", "V", "V", "V", "V", "V", "V", "V", "C", "C", "C", "C", "C", "C", "C", "C", "C", "C", "C", "V", "V", "V", "V", "V", "V", "V", "V", "V", "V", "V", "Al", "Al", "Al", "Al", "Al", "Al", "Al", "Al", "Al", "Al", "Al", "V", "V", "V", "V", "V", "V", "V", "V", "V", "V", "V", "C", "C", "C", "C", "C", "C", "C", "C", "C", "C", "C", "V", "V", "V", "V", "V", "V", "V", "V", "V", "V", "V", "Al", "Al", "Al", "Al", "Al", "Al", "Al", "Al", "Al", "Al", "Al"], "cartesian_positions_angstrom": [[0.27, 6.528, -17.897], [5.883, 8.515, -17.886], [3.113, 7.556, -17.877], [2.426, 4.561, -17.874], [6.643, 0.591, -17.874], [5.227, 5.552, -17.867], [7.348, 3.524, -17.862], [4.494, 2.563, -17.856], [3.77, 10.504, -17.857], [1.002, 9.539, -17.858], [1.677, 1.553, -17.846], [7.561, 8.186, -16.844], [1.97, 6.221, -16.837], [5.429, 10.182, -16.82], [6.172, 2.239, -16.815], [6.877, 5.2, -16.806], [4.762, 7.216, -16.791], [4.056, 4.209, -16.788], [1.228, 3.204, -16.771], [3.322, 1.239, -16.765], [2.611, 9.212, -16.764], [0.513, 0.259, -16.757], [5.016, 0.913, -15.804], [7.053, 9.784, -15.8], [0.83, 4.933, -15.757], [1.472, 7.782, -15.751], [5.727, 3.915, -15.732], [3.664, 5.888, -15.695], [2.801, 2.885, -15.69], [6.428, 6.893, -15.654], [4.233, 8.834, -15.645], [2.154, 10.909, -15.647], [7.762, 1.912, -15.563], [5.963, 8.655, -14.028], [5.309, 5.458, -13.972], [0.444, 6.512, -13.957], [2.938, 7.521, -13.929], [1.891, 1.592, -13.792], [7.363, 4.087, -13.695], [5.926, 1.488, -13.649], [4.02, 10.62, -13.671], [2.727, 4.784, -13.642], [0.023, 10.791, -13.54], [2.217, 8.283, -11.705], [5.954, 8.477, -11.651], [5.61, 2.657, -11.573], [3.616, 4.002, -11.598], [1.822, 2.502, -11.511], [0.266, 9.654, -11.511], [4.002, 9.801, -11.475], [7.633, 3.85, -11.44], [5.798, 6.857, -9.866], [1.956, 6.866, -9.8], [7.739, 5.514, -9.748], [3.844, 5.469, -9.739], [5.793, 1.349, -9.61], [1.932, 1.325, -9.514], [0.022, 10.942, -9.562], [3.876, 10.98, -9.49], [5.796, 8.144, -7.798], [1.923, 8.175, -7.771], [5.837, 2.782, -7.728], [1.947, 2.812, -7.694], [0.016, 4.178, -7.766], [3.902, 4.149, -7.762], [7.715, 9.519, -7.706], [3.869, 9.508, -7.686], [-0.003, -0.003, -5.795], [5.807, 6.837, -5.82], [0.002, 5.483, -5.79], [5.81, 1.378, -5.816], [3.874, 0.0, -5.79], [1.938, 6.835, -5.817], [3.878, 5.479, -5.796], [1.936, 1.375, -5.809], [1.935, 2.736, -3.869], [0.0, 9.576, -3.869], [1.935, 8.208, -3.869], [0.0, 4.104, -3.869], [5.804, 2.736, -3.869], [3.869, 9.576, -3.869], [5.804, 8.208, -3.869], [3.869, 4.104, -3.869], [3.869, 5.472, -1.935], [1.935, 1.368, -1.935], [3.869, 10.944, -1.935], [1.935, 6.84, -1.935], [0.0, 5.472, -1.935], [5.804, 1.368, -1.935], [0.0, 10.944, -1.935], [5.804, 6.84, -1.935], [5.804, 8.208, 0.0], [3.869, 4.104, 0.0], [5.804, 2.736, 0.0], [3.869, 9.576, 0.0], [1.935, 8.208, 0.0], [0.0, 4.104, 0.0], [1.935, 2.736, 0.0], [0.0, 9.576, 0.0], [0.0, 0.0, 1.935], [5.804, 6.84, 1.935], [0.0, 5.472, 1.935], [5.804, 1.368, 1.935], [3.869, 0.0, 1.935], [1.935, 6.84, 1.935], [3.869, 5.472, 1.935], [1.935, 1.368, 1.935], [1.935, 2.736, 3.869], [0.0, 9.576, 3.869], [1.935, 8.208, 3.869], [0.0, 4.104, 3.869], [5.804, 2.736, 3.869], [3.869, 9.576, 3.869], [5.804, 8.208, 3.869], [3.869, 4.104, 3.869], [3.86, 5.485, 5.792], [1.934, 1.372, 5.813], [3.871, -0.007, 5.789], [1.925, 6.839, 5.82], [-0.0, 5.475, 5.797], [5.8, 1.383, 5.818], [-0.007, -0.002, 5.792], [5.805, 6.824, 5.814], [3.878, 9.471, 7.665], [7.714, 9.515, 7.697], [3.854, 4.176, 7.765], [0.005, 4.165, 7.775], [5.793, 2.818, 7.712], [1.932, 2.794, 7.71], [1.913, 8.159, 7.793], [5.811, 8.117, 7.795], [3.888, 10.962, 9.441], [7.686, 10.995, 9.504], [1.94, 1.28, 9.514], [5.76, 1.391, 9.575], [3.827, 5.494, 9.753], [0.038, 5.448, 9.79], [5.818, 6.796, 9.857], [1.917, 6.892, 9.867], [3.903, 9.736, 11.399], [7.694, 9.778, 11.486], [0.042, 3.729, 11.481], [3.765, 3.965, 11.568], [1.998, 2.414, 11.543], [5.715, 2.626, 11.594], [5.8, 8.392, 11.64], [1.914, 8.511, 11.688], [7.613, 10.811, 13.594], [4.142, 10.465, 13.603], [0.331, 3.824, 13.735], [5.797, 1.511, 13.716], [3.424, 4.572, 13.788], [2.257, 1.44, 13.847], [1.358, 6.134, 14.029], [5.666, 8.419, 14.049], [1.946, 9.024, 14.063], [5.917, 5.3, 14.104], [4.187, 1.06, 15.659], [1.42, 10.893, 15.653], [2.09, 2.985, 15.731], [3.604, 8.959, 15.733], [0.789, 7.892, 15.751], [7.026, 1.994, 15.764], [6.303, 9.942, 15.802], [7.69, 5.021, 15.842], [4.926, 4.065, 15.845], [5.605, 6.938, 15.854], [2.752, 5.906, 15.923], [3.067, 10.613, 16.784], [0.932, 1.648, 16.808], [0.242, 9.601, 16.812], [5.851, 0.672, 16.818], [3.731, 2.651, 16.835], [2.365, 7.636, 16.887], [6.559, 3.63, 16.889], [7.258, 6.65, 16.909], [1.618, 4.611, 16.924], [5.18, 8.636, 16.955], [4.445, 5.624, 16.971], [2.569, 1.306, 17.889], [7.533, 0.334, 17.889], [1.886, 9.303, 17.906], [4.69, 10.324, 17.914], [5.378, 2.29, 17.917], [6.844, 8.309, 17.942], [0.477, 3.293, 17.944], [3.993, 7.317, 17.973], [1.165, 6.3, 17.992], [3.272, 4.254, 17.994], [6.107, 5.281, 18.007], [6.363, 9.972, 20.085], [3.538, 8.982, 20.093], [0.746, 7.987, 20.098], [7.053, 1.972, 20.085], [4.232, 0.996, 20.084], [1.431, 10.948, 20.074], [0.035, 4.957, 20.114], [4.948, 3.949, 20.111], [2.124, 2.947, 20.098], [5.669, 6.979, 20.111], [2.843, 5.968, 20.113], [4.695, 10.275, 22.247], [1.881, 9.282, 22.249], [6.807, 8.288, 22.248], [5.398, 2.308, 22.25], [2.582, 1.315, 22.249], [7.508, 0.323, 22.246], [6.1, 5.296, 22.249], [3.285, 4.3, 22.249], [0.471, 3.302, 22.252], [3.991, 7.291, 22.249], [1.178, 6.295, 22.249], [5.859, 0.655, 23.33], [3.046, 10.606, 23.33], [0.232, 9.612, 23.331], [6.56, 3.639, 23.33], [3.748, 2.644, 23.329], [0.933, 1.649, 23.331], [7.266, 6.628, 23.328], [4.451, 5.63, 23.328], [1.637, 4.635, 23.329], [5.156, 8.619, 23.329], [2.342, 7.623, 23.33], [6.321, 9.944, 24.409], [3.507, 8.949, 24.408], [0.695, 7.953, 24.409], [7.022, 1.981, 24.411], [4.21, 0.99, 24.409], [1.396, 10.937, 24.41], [7.727, 4.968, 24.406], [4.913, 3.972, 24.41], [2.1, 2.977, 24.407], [5.617, 6.957, 24.405], [2.805, 5.962, 24.408], [4.647, 10.274, 26.558], [1.848, 9.281, 26.561], [6.759, 8.272, 26.555], [5.355, 2.308, 26.565], [2.54, 1.317, 26.563], [7.474, 0.32, 26.559], [6.067, 5.289, 26.564], [3.248, 4.291, 26.565], [0.442, 3.303, 26.56], [3.961, 7.285, 26.561], [1.145, 6.277, 26.557]]}, "structure_relaxed_in_r2scan": {"lattice_angstrom": [[7.738, 0.0, 0.0], [0.0, 10.944, 0.0], [0.407, 1.456, 46.517]], "species": ["V", "V", "V", "V", "V", "V", "V", "V", "V", "V", "V", "C", "C", "C", "C", "C", "C", "C", "C", "C", "C", "C", "V", "V", "V", "V", "V", "V", "V", "V", "V", "V", "V", "P", "P", "P", "P", "P", "Al", "P", "Al", "Al", "Al", "Al", "Al", "Al", "P", "Al", "P", "P", "P", "P", "P", "Al", "Al", "P", "P", "Al", "Al", "Al", "Al", "Al", "Al", "P", "P", "P", "P", "Al", "P", "Al", "P", "Al", "P", "Al", "P", "Al", "P", "Al", "P", "Al", "P", "Al", "P", "Al", "P", "Al", "P", "Al", "P", "Al", "P", "Al", "P", "Al", "P", "Al", "P", "Al", "P", "Al", "P", "Al", "P", "Al", "P", "Al", "P", "Al", "P", "Al", "P", "Al", "P", "Al", "P", "Al", "P", "Al", "P", "Al", "P", "Al", "P", "P", "P", "P", "P", "Al", "Al", "Al", "Al", "Al", "Al", "P", "P", "Al", "Al", "P", "P", "P", "P", "P", "P", "Al", "Al", "Al", "Al", "Al", "Al", "Al", "P", "Al", "P", "P", "P", "P", "P", "V", "V", "V", "V", "V", "V", "V", "V", "V", "V", "V", "C", "C", "C", "C", "C", "C", "C", "C", "C", "C", "C", "V", "V", "V", "V", "V", "V", "V", "V", "V", "V", "V", "Al", "Al", "Al", "Al", "Al", "Al", "Al", "Al", "Al", "Al", "Al", "V", "V", "V", "V", "V", "V", "V", "V", "V", "V", "V", "C", "C", "C", "C", "C", "C", "C", "C", "C", "C", "C", "V", "V", "V", "V", "V", "V", "V", "V", "V", "V", "V", "Al", "Al", "Al", "Al", "Al", "Al", "Al", "Al", "Al", "Al", "Al"], "cartesian_positions_angstrom": [[0.252, 6.508, -17.888], [5.877, 8.494, -17.897], [3.089, 7.529, -17.891], [2.416, 4.546, -17.872], [6.642, 0.567, -17.902], [5.226, 5.52, -17.862], [7.338, 3.494, -17.841], [4.485, 2.535, -17.886], [3.784, 10.479, -17.874], [0.998, 9.528, -17.889], [1.679, 1.549, -17.867], [7.546, 8.175, -16.848], [1.963, 6.21, -16.829], [5.428, 10.161, -16.825], [6.168, 2.201, -16.843], [6.864, 5.156, -16.784], [4.761, 7.199, -16.798], [4.039, 4.186, -16.782], [1.22, 3.185, -16.746], [3.33, 1.216, -16.797], [2.623, 9.209, -16.783], [0.513, 0.222, -16.796], [5.011, 0.899, -15.822], [7.06, 9.78, -15.804], [0.818, 4.922, -15.753], [1.472, 7.802, -15.755], [5.667, 3.81, -15.694], [3.669, 5.887, -15.703], [2.82, 2.862, -15.703], [6.424, 6.853, -15.652], [4.25, 8.802, -15.644], [2.149, 10.896, -15.684], [7.758, 1.791, -15.564], [5.982, 8.618, -14.041], [5.275, 5.463, -13.97], [0.439, 6.558, -13.956], [2.971, 7.592, -13.97], [1.973, 1.568, -13.796], [7.329, 4.195, -13.671], [5.941, 1.668, -13.751], [3.951, 10.68, -13.683], [2.809, 4.792, -13.63], [0.063, 10.829, -13.597], [2.157, 8.265, -11.772], [5.947, 8.486, -11.666], [5.62, 2.645, -11.596], [3.616, 3.97, -11.554], [1.821, 2.463, -11.531], [0.24, 9.69, -11.542], [3.97, 9.78, -11.505], [7.646, 3.837, -11.43], [5.798, 6.865, -9.872], [1.945, 6.879, -9.818], [7.739, 5.509, -9.761], [3.838, 5.481, -9.744], [5.783, 1.345, -9.623], [1.924, 1.318, -9.513], [0.01, 10.94, -9.576], [3.864, 10.964, -9.518], [5.795, 8.141, -7.811], [1.92, 8.176, -7.793], [5.826, 2.78, -7.746], [1.94, 2.814, -7.707], [0.007, 4.18, -7.768], [3.894, 4.157, -7.763], [7.712, 9.521, -7.71], [3.867, 9.507, -7.691], [-0.005, -0.004, -5.805], [5.804, 6.84, -5.819], [-0.001, 5.482, -5.799], [5.806, 1.382, -5.819], [3.872, -0.002, -5.802], [1.934, 6.842, -5.82], [3.873, 5.48, -5.803], [1.934, 1.378, -5.81], [1.935, 2.736, -3.869], [0.0, 9.576, -3.869], [1.935, 8.208, -3.869], [0.0, 4.104, -3.869], [5.804, 2.736, -3.869], [3.869, 9.576, -3.869], [5.804, 8.208, -3.869], [3.869, 4.104, -3.869], [3.869, 5.472, -1.935], [1.935, 1.368, -1.935], [3.869, 10.944, -1.935], [1.935, 6.84, -1.935], [0.0, 5.472, -1.935], [5.804, 1.368, -1.935], [0.0, 10.944, -1.935], [5.804, 6.84, -1.935], [5.804, 8.208, 0.0], [3.869, 4.104, 0.0], [5.804, 2.736, 0.0], [3.869, 9.576, 0.0], [1.935, 8.208, 0.0], [0.0, 4.104, 0.0], [1.935, 2.736, 0.0], [0.0, 9.576, 0.0], [0.0, 0.0, 1.935], [5.804, 6.84, 1.935], [0.0, 5.472, 1.935], [5.804, 1.368, 1.935], [3.869, 0.0, 1.935], [1.935, 6.84, 1.935], [3.869, 5.472, 1.935], [1.935, 1.368, 1.935], [1.935, 2.736, 3.869], [0.0, 9.576, 3.869], [1.935, 8.208, 3.869], [0.0, 4.104, 3.869], [5.804, 2.736, 3.869], [3.869, 9.576, 3.869], [5.804, 8.208, 3.869], [3.869, 4.104, 3.869], [3.864, 5.483, 5.803], [1.935, 1.372, 5.814], [3.872, -0.011, 5.8], [1.928, 6.842, 5.824], [0.004, 5.472, 5.808], [5.802, 1.383, 5.819], [-0.005, -0.006, 5.802], [5.809, 6.826, 5.815], [3.88, 9.468, 7.67], [7.72, 9.517, 7.703], [3.861, 4.173, 7.77], [0.007, 4.163, 7.781], [5.799, 2.809, 7.728], [1.938, 2.79, 7.724], [1.916, 8.154, 7.815], [5.816, 8.116, 7.81], [3.895, 10.945, 9.465], [7.704, 10.995, 9.523], [1.957, 1.289, 9.532], [5.766, 1.383, 9.588], [3.835, 5.482, 9.768], [0.032, 5.445, 9.804], [5.816, 6.804, 9.862], [1.923, 6.879, 9.874], [3.901, 9.717, 11.426], [7.725, 9.745, 11.47], [0.04, 3.715, 11.458], [3.771, 3.974, 11.591], [2.007, 2.418, 11.574], [5.706, 2.606, 11.614], [5.819, 8.39, 11.663], [1.926, 8.467, 11.713], [7.651, 10.797, 13.586], [4.15, 10.51, 13.62], [0.205, 3.862, 13.74], [5.85, 1.456, 13.702], [3.51, 4.735, 13.795], [2.239, 1.526, 13.877], [1.344, 6.148, 14.045], [5.712, 8.431, 14.069], [1.967, 9.015, 14.068], [5.89, 5.278, 14.139], [4.184, 1.116, 15.656], [1.446, 10.888, 15.65], [2.104, 2.992, 15.768], [3.619, 8.977, 15.758], [0.781, 7.906, 15.76], [7.002, 2.045, 15.796], [6.313, 9.977, 15.817], [7.699, 5.054, 15.859], [4.919, 4.075, 15.926], [5.594, 6.934, 15.878], [2.751, 5.95, 15.969], [3.091, 10.642, 16.78], [0.922, 1.66, 16.809], [0.251, 9.639, 16.818], [5.854, 0.69, 16.837], [3.728, 2.675, 16.874], [2.371, 7.674, 16.912], [6.572, 3.665, 16.923], [7.256, 6.668, 16.931], [1.621, 4.625, 16.937], [5.186, 8.672, 16.961], [4.442, 5.645, 17.012], [2.572, 1.337, 17.9], [7.554, 0.363, 17.903], [1.896, 9.331, 17.917], [4.693, 10.361, 17.925], [5.384, 2.297, 17.939], [6.852, 8.337, 17.951], [0.471, 3.333, 17.967], [4.007, 7.359, 17.988], [1.169, 6.33, 18.006], [3.268, 4.294, 18.028], [6.106, 5.314, 18.051], [6.391, 10.005, 20.073], [3.572, 9.022, 20.087], [0.784, 8.024, 20.1], [7.076, 1.999, 20.084], [4.251, 1.029, 20.085], [1.466, 10.981, 20.076], [0.078, 4.986, 20.115], [4.979, 3.969, 20.112], [2.145, 2.964, 20.1], [5.709, 7.021, 20.108], [2.881, 6.005, 20.11], [4.699, 10.301, 22.218], [1.885, 9.311, 22.222], [6.81, 8.319, 22.218], [5.4, 2.329, 22.218], [2.586, 1.337, 22.224], [7.513, 0.344, 22.218], [6.098, 5.321, 22.208], [3.283, 4.323, 22.209], [0.473, 3.324, 22.217], [3.992, 7.322, 22.214], [1.178, 6.322, 22.214], [5.862, 0.678, 23.308], [3.049, 10.629, 23.31], [0.235, 9.636, 23.309], [6.56, 3.664, 23.299], [3.748, 2.671, 23.302], [0.934, 1.672, 23.307], [7.264, 6.654, 23.296], [4.448, 5.655, 23.294], [1.635, 4.66, 23.297], [5.157, 8.643, 23.303], [2.343, 7.649, 23.303], [6.32, 9.966, 24.392], [3.508, 8.973, 24.393], [0.693, 7.976, 24.391], [7.021, 2.007, 24.39], [4.209, 1.014, 24.392], [1.395, 10.962, 24.396], [7.721, 4.995, 24.381], [4.909, 4.0, 24.386], [2.097, 3.007, 24.387], [5.615, 6.981, 24.383], [2.801, 5.987, 24.386], [4.618, 10.291, 26.503], [1.807, 9.295, 26.511], [6.72, 8.285, 26.506], [5.326, 2.328, 26.512], [2.51, 1.344, 26.51], [7.443, 0.332, 26.508], [6.041, 5.311, 26.517], [3.212, 4.313, 26.514], [0.413, 3.328, 26.503], [3.928, 7.299, 26.516], [1.11, 6.291, 26.516]]}}, {"contact_face": "(0001)", "contact_strains_percent": [3.2, -5.2], "area_angstrom2": 84.7, "formula": "C36Al84P62V72", "electron_barrier_eV": 0.4, "hole_barrier_eV": 1.86, "interface_energy_J_per_m2": 1.07, "rough_electron_barriers_at_the_semiconductors_upper_and_lower_faces_from_the_field_in_its_middle_eV": [0.31, 0.48], "k_mesh": [6, 2, 1], "largest_force_eV_per_angstrom": 0.098, "relaxation_settled": true, "thickest_mixed_layer_angstrom": 0.0, "contact_atoms": 132, "contact_atoms_over_3.6_angstrom_from_the_semiconductors": 85, "structure_from_the_learned_potential": {"lattice_angstrom": [[0.0, 5.472, 0.0], [-15.477, 0.0, 0.0], [-3.52, 1.68, 47.063]], "species": ["V", "V", "V", "V", "V", "V", "V", "V", "V", "V", "V", "V", "C", "C", "C", "C", "C", "C", "C", "C", "C", "C", "C", "C", "V", "V", "V", "V", "V", "V", "V", "V", "V", "V", "V", "V", "P", "P", "P", "P", "P", "Al", "Al", "Al", "Al", "Al", "Al", "Al", "P", "Al", "P", "P", "P", "P", "P", "P", "P", "Al", "Al", "Al", "Al", "Al", "Al", "Al", "Al", "P", "P", "P", "P", "Al", "P", "Al", "P", "Al", "P", "Al", "P", "Al", "P", "Al", "P", "Al", "P", "Al", "P", "Al", "P", "Al", "P", "Al", "P", "Al", "P", "Al", "P", "Al", "P", "Al", "P", "Al", "P", "Al", "P", "Al", "P", "Al", "P", "Al", "P", "Al", "P", "Al", "P", "Al", "P", "Al", "P", "Al", "P", "Al", "P", "Al", "P", "Al", "P", "P", "P", "P", "P", "Al", "Al", "Al", "Al", "Al", "Al", "Al", "Al", "P", "P", "P", "P", "P", "P", "Al", "P", "Al", "P", "Al", "Al", "Al", "Al", "Al", "Al", "P", "P", "P", "P", "P", "V", "V", "V", "V", "V", "V", "V", "V", "V", "V", "V", "V", "C", "C", "C", "C", "C", "C", "C", "C", "C", "C", "C", "C", "V", "V", "V", "V", "V", "V", "V", "V", "V", "V", "V", "V", "Al", "Al", "Al", "Al", "Al", "Al", "Al", "Al", "Al", "Al", "Al", "Al", "V", "V", "V", "V", "V", "V", "V", "V", "V", "V", "V", "V", "C", "C", "C", "C", "C", "C", "C", "C", "C", "C", "C", "C", "V", "V", "V", "V", "V", "V", "V", "V", "V", "V", "V", "V", "Al", "Al", "Al", "Al", "Al", "Al", "Al", "Al", "Al", "Al", "Al", "Al"], "cartesian_positions_angstrom": [[-13.436, 1.02, -18.067], [-13.437, 3.786, -18.064], [-0.544, 2.414, -18.045], [-5.697, 5.136, -18.04], [-8.272, 1.036, -18.043], [-10.86, 5.112, -18.041], [-0.563, 5.178, -18.043], [-8.282, 3.737, -18.041], [-10.859, 2.394, -18.031], [-5.688, 2.412, -18.023], [-3.146, 3.776, -18.019], [-3.141, 1.062, -18.012], [-14.315, 2.393, -16.946], [-1.424, 3.799, -16.932], [-9.148, 5.11, -16.926], [-11.72, 1.018, -16.915], [-3.989, 5.153, -16.906], [-9.161, 2.382, -16.909], [-14.332, 5.169, -16.913], [-1.423, 1.071, -16.9], [-6.567, 1.057, -16.904], [-11.73, 3.753, -16.892], [-6.595, 3.755, -16.883], [-3.989, 2.408, -16.818], [-7.459, 5.145, -15.886], [-15.17, 3.794, -15.861], [-12.671, 2.372, -15.843], [-10.004, 0.992, -15.78], [-12.61, 5.132, -15.776], [-2.235, 2.447, -15.757], [-2.248, 5.168, -15.758], [-4.889, 3.792, -15.746], [-4.912, 1.018, -15.744], [-9.989, 3.746, -15.721], [-15.182, 1.069, -15.703], [-7.475, 2.389, -15.659], [-13.594, 3.643, -14.123], [-5.707, 2.314, -13.958], [-13.434, 1.076, -13.855], [-9.564, 2.118, -13.82], [-1.912, 1.309, -13.709], [-8.147, 4.069, -13.737], [-3.809, 4.976, -13.664], [-11.174, 5.083, -13.658], [-0.354, 4.938, -13.646], [-13.511, 2.809, -11.802], [-5.776, 2.796, -11.63], [-1.961, 2.605, -11.609], [-11.516, 4.149, -11.549], [-9.636, 2.762, -11.49], [-3.819, 4.084, -11.519], [-0.086, 4.027, -11.52], [-7.714, 4.124, -11.486], [-13.548, 1.4, -9.805], [-5.771, 1.369, -9.728], [-1.934, 1.34, -9.64], [-9.678, 1.353, -9.631], [-15.475, 5.472, -9.653], [-11.629, 5.503, -9.632], [-3.847, 5.465, -9.608], [-7.722, 5.536, -9.607], [-13.544, 2.716, -7.794], [-5.793, 2.731, -7.753], [-1.919, 2.75, -7.724], [-9.674, 2.764, -7.716], [-7.722, 4.106, -7.734], [-11.621, 4.103, -7.734], [-15.457, 4.106, -7.731], [-3.866, 4.092, -7.706], [-11.616, 0.002, -5.795], [-13.539, 1.377, -5.83], [-7.734, 0.004, -5.791], [-9.673, 1.367, -5.81], [-3.867, 0.008, -5.785], [-5.803, 1.371, -5.818], [0.013, 0.002, -5.793], [-1.926, 1.366, -5.808], [-9.673, 2.736, -3.869], [-11.608, 4.104, -3.869], [-5.804, 2.736, -3.869], [-7.738, 4.104, -3.869], [-1.935, 2.736, -3.869], [-3.869, 4.104, -3.869], [-13.542, 2.736, -3.869], [0.0, 4.104, -3.869], [-7.738, 0.0, -1.935], [-9.673, 1.368, -1.935], [-3.869, 0.0, -1.935], [-5.804, 1.368, -1.935], [0.0, 0.0, -1.935], [-1.935, 1.368, -1.935], [-11.608, 0.0, -1.935], [-13.542, 1.368, -1.935], [-5.804, 2.736, 0.0], [-7.738, 4.104, 0.0], [-1.935, 2.736, 0.0], [-3.869, 4.104, 0.0], [-13.542, 2.736, 0.0], [0.0, 4.104, 0.0], [-9.673, 2.736, 0.0], [-11.608, 4.104, 0.0], [-3.869, 0.0, 1.935], [-5.804, 1.368, 1.935], [0.0, 0.0, 1.935], [-1.935, 1.368, 1.935], [-11.608, 0.0, 1.935], [-13.542, 1.368, 1.935], [-7.738, 0.0, 1.935], [-9.673, 1.368, 1.935], [-1.935, 2.736, 3.869], [-3.869, 4.104, 3.869], [-13.542, 2.736, 3.869], [0.0, 4.104, 3.869], [-9.673, 2.736, 3.869], [-11.608, 4.104, 3.869], [-5.804, 2.736, 3.869], [-7.738, 4.104, 3.869], [-0.003, -0.0, 5.792], [-1.939, 1.363, 5.812], [-11.618, 0.002, 5.789], [-13.548, 1.372, 5.827], [-7.738, 0.002, 5.787], [-9.677, 1.364, 5.81], [-3.872, -0.004, 5.797], [-5.803, 1.36, 5.812], [-7.72, 4.084, 7.712], [-11.62, 4.103, 7.727], [-0.016, 4.098, 7.73], [-3.885, 4.085, 7.736], [-9.67, 2.751, 7.722], [-1.955, 2.728, 7.741], [-5.798, 2.708, 7.751], [-13.559, 2.736, 7.768], [-11.61, 5.56, 9.58], [-7.692, 5.462, 9.609], [-0.047, 5.499, 9.621], [-3.903, 5.395, 9.689], [-9.623, 1.336, 9.641], [-2.004, 1.324, 9.674], [-5.784, 1.354, 9.729], [-13.576, 1.384, 9.754], [-11.536, 4.133, 11.412], [-0.119, 4.056, 11.475], [-9.657, 2.772, 11.486], [-7.708, 4.09, 11.524], [-13.544, 2.898, 11.602], [-3.908, 4.016, 11.658], [-1.977, 2.624, 11.627], [-5.85, 2.631, 11.734], [-0.225, 4.905, 13.616], [-3.797, 5.303, 13.618], [-7.896, 4.963, 13.673], [-11.126, 4.379, 13.682], [-1.943, 1.446, 13.744], [-5.856, 1.396, 13.827], [-9.752, 2.384, 13.864], [-13.39, 5.616, 13.968], [-13.468, 2.64, 13.982], [-4.055, 1.376, 15.68], [-11.746, 2.714, 15.684], [-9.25, 4.064, 15.712], [-6.587, 2.748, 15.728], [-14.365, 4.097, 15.742], [-1.544, 2.739, 15.744], [-6.592, 5.456, 15.751], [-1.542, 5.477, 15.758], [-9.236, 1.306, 15.774], [-14.333, 1.361, 15.794], [-11.836, 5.457, 15.837], [-4.045, 4.089, 15.88], [-7.494, 1.362, 16.827], [-15.278, 2.732, 16.854], [-15.266, 5.467, 16.881], [-7.511, 4.09, 16.878], [-12.657, 4.074, 16.884], [-4.904, 5.476, 16.898], [-4.947, 2.71, 16.898], [-2.358, 1.376, 16.908], [-10.093, 5.431, 16.908], [-12.679, 1.374, 16.913], [-10.069, 2.698, 16.912], [-2.365, 4.102, 16.92], [-8.361, 2.711, 18.005], [-0.642, 1.369, 18.015], [-0.644, 4.098, 18.016], [-8.36, 5.453, 18.013], [-5.814, 1.351, 18.029], [-10.949, 4.064, 18.026], [-10.964, 1.348, 18.028], [-5.809, 4.095, 18.033], [-13.557, 2.739, 18.032], [-3.242, 2.718, 18.038], [-3.221, 5.485, 18.044], [-13.556, 5.448, 18.041], [-4.131, 4.096, 20.213], [-4.137, 1.359, 20.214], [-6.712, 5.459, 20.207], [-9.277, 4.085, 20.195], [-6.71, 2.721, 20.204], [-9.281, 1.35, 20.198], [-11.864, 5.45, 20.201], [-14.454, 4.091, 20.207], [-11.868, 2.718, 20.203], [-14.449, 1.357, 20.2], [-1.542, 5.464, 20.207], [-1.548, 2.726, 20.206], [-5.807, 4.091, 22.391], [-5.808, 1.356, 22.391], [-8.385, 5.457, 22.386], [-10.962, 4.087, 22.384], [-8.385, 2.721, 22.387], [-10.962, 1.35, 22.384], [-13.543, 5.456, 22.386], [-0.647, 4.09, 22.389], [-13.543, 2.719, 22.386], [-0.647, 1.354, 22.388], [-3.226, 5.46, 22.391], [-3.227, 2.724, 22.391], [-4.936, 5.461, 23.526], [-4.936, 2.725, 23.527], [-7.515, 1.355, 23.524], [-10.092, 5.457, 23.522], [-7.514, 4.091, 23.524], [-10.092, 2.72, 23.521], [-12.67, 1.352, 23.52], [-15.251, 5.458, 23.523], [-12.67, 4.088, 23.52], [-15.251, 2.722, 23.523], [-2.356, 1.356, 23.526], [-2.356, 4.092, 23.526], [-4.065, 4.095, 24.664], [-4.066, 1.358, 24.665], [-6.644, 5.461, 24.665], [-9.22, 4.09, 24.662], [-6.644, 2.725, 24.665], [-9.221, 1.354, 24.662], [-11.798, 5.456, 24.66], [-14.377, 4.088, 24.66], [-11.798, 2.72, 24.66], [-14.376, 1.353, 24.66], [-1.482, 5.459, 24.662], [-1.482, 2.724, 24.662], [-5.748, 4.097, 26.846], [-5.755, 1.363, 26.851], [-8.319, 5.458, 26.843], [-10.89, 4.083, 26.842], [-8.32, 2.726, 26.849], [-10.899, 1.346, 26.841], [-13.478, 5.448, 26.838], [-0.578, 4.089, 26.839], [-13.478, 2.714, 26.843], [-0.573, 1.351, 26.832], [-3.166, 5.469, 26.841], [-3.165, 2.73, 26.835]]}, "structure_relaxed_in_r2scan": {"lattice_angstrom": [[0.0, 5.472, 0.0], [-15.477, 0.0, 0.0], [-3.54, 1.662, 47.02]], "species": ["V", "V", "V", "V", "V", "V", "V", "V", "V", "V", "V", "V", "C", "C", "C", "C", "C", "C", "C", "C", "C", "C", "C", "C", "V", "V", "V", "V", "V", "V", "V", "V", "V", "V", "V", "V", "P", "P", "P", "P", "P", "Al", "Al", "Al", "Al", "Al", "Al", "Al", "P", "Al", "P", "P", "P", "P", "P", "P", "P", "Al", "Al", "Al", "Al", "Al", "Al", "Al", "Al", "P", "P", "P", "P", "Al", "P", "Al", "P", "Al", "P", "Al", "P", "Al", "P", "Al", "P", "Al", "P", "Al", "P", "Al", "P", "Al", "P", "Al", "P", "Al", "P", "Al", "P", "Al", "P", "Al", "P", "Al", "P", "Al", "P", "Al", "P", "Al", "P", "Al", "P", "Al", "P", "Al", "P", "Al", "P", "Al", "P", "Al", "P", "Al", "P", "Al", "P", "Al", "P", "P", "P", "P", "P", "Al", "Al", "Al", "Al", "Al", "Al", "Al", "Al", "P", "P", "P", "P", "P", "P", "Al", "P", "Al", "P", "Al", "Al", "Al", "Al", "Al", "Al", "P", "P", "P", "P", "P", "V", "V", "V", "V", "V", "V", "V", "V", "V", "V", "V", "V", "C", "C", "C", "C", "C", "C", "C", "C", "C", "C", "C", "C", "V", "V", "V", "V", "V", "V", "V", "V", "V", "V", "V", "V", "Al", "Al", "Al", "Al", "Al", "Al", "Al", "Al", "Al", "Al", "Al", "Al", "V", "V", "V", "V", "V", "V", "V", "V", "V", "V", "V", "V", "C", "C", "C", "C", "C", "C", "C", "C", "C", "C", "C", "C", "V", "V", "V", "V", "V", "V", "V", "V", "V", "V", "V", "V", "Al", "Al", "Al", "Al", "Al", "Al", "Al", "Al", "Al", "Al", "Al", "Al"], "cartesian_positions_angstrom": [[-13.385, 1.049, -18.048], [-13.404, 3.815, -18.06], [-0.531, 2.428, -18.012], [-5.658, 5.156, -18.054], [-8.248, 1.073, -18.047], [-10.826, 5.135, -18.041], [-0.534, 5.218, -18.02], [-8.26, 3.741, -18.06], [-10.839, 2.409, -18.032], [-5.656, 2.424, -18.024], [-3.12, 3.791, -18.011], [-3.123, 1.087, -18.001], [-14.297, 2.409, -16.942], [-1.409, 3.837, -16.931], [-9.142, 5.125, -16.958], [-11.706, 1.034, -16.894], [-3.978, 5.164, -16.901], [-9.154, 2.4, -16.908], [-14.303, 5.193, -16.912], [-1.412, 1.097, -16.872], [-6.549, 1.085, -16.913], [-11.716, 3.787, -16.898], [-6.576, 3.765, -16.912], [-3.972, 2.425, -16.805], [-7.462, 5.159, -15.949], [-15.153, 3.821, -15.871], [-12.656, 2.412, -15.816], [-9.997, 1.002, -15.762], [-12.631, 5.155, -15.725], [-2.229, 2.498, -15.736], [-2.268, 5.19, -15.749], [-4.916, 3.8, -15.76], [-4.914, 1.026, -15.74], [-9.996, 3.764, -15.735], [-15.19, 1.077, -15.648], [-7.48, 2.423, -15.62], [-13.603, 3.679, -14.109], [-5.675, 2.316, -13.954], [-13.38, 1.178, -13.899], [-9.471, 2.195, -13.85], [-1.749, 1.308, -13.764], [-8.169, 4.296, -13.753], [-3.896, 4.934, -13.697], [-11.147, 5.074, -13.645], [-0.587, 4.696, -13.683], [-13.538, 2.76, -11.835], [-5.792, 2.799, -11.637], [-1.983, 2.549, -11.628], [-11.547, 4.099, -11.528], [-9.628, 2.765, -11.509], [-3.82, 4.063, -11.526], [-0.116, 3.962, -11.517], [-7.727, 4.135, -11.483], [-13.571, 1.377, -9.805], [-5.784, 1.369, -9.723], [-1.955, 1.312, -9.636], [-9.698, 1.348, -9.644], [-15.497, 5.445, -9.68], [-11.649, 5.487, -9.646], [-3.868, 5.444, -9.625], [-7.738, 5.533, -9.614], [-13.558, 2.702, -7.808], [-5.804, 2.723, -7.759], [-1.93, 2.738, -7.74], [-9.687, 2.756, -7.736], [-7.734, 4.102, -7.733], [-11.637, 4.096, -7.735], [-15.47, 4.095, -7.738], [-3.878, 4.084, -7.707], [-11.623, -0.002, -5.806], [-13.547, 1.375, -5.827], [-7.742, 0.0, -5.8], [-9.68, 1.368, -5.809], [-3.871, 0.004, -5.796], [-5.809, 1.367, -5.811], [0.007, -0.005, -5.807], [-1.931, 1.365, -5.805], [-9.673, 2.736, -3.869], [-11.608, 4.104, -3.869], [-5.804, 2.736, -3.869], [-7.738, 4.104, -3.869], [-1.935, 2.736, -3.869], [-3.869, 4.104, -3.869], [-13.542, 2.736, -3.869], [0.0, 4.104, -3.869], [-7.738, 0.0, -1.935], [-9.673, 1.368, -1.935], [-3.869, 0.0, -1.935], [-5.804, 1.368, -1.935], [0.0, 0.0, -1.935], [-1.935, 1.368, -1.935], [-11.608, 0.0, -1.935], [-13.542, 1.368, -1.935], [-5.804, 2.736, 0.0], [-7.738, 4.104, 0.0], [-1.935, 2.736, 0.0], [-3.869, 4.104, 0.0], [-13.542, 2.736, 0.0], [0.0, 4.104, 0.0], [-9.673, 2.736, 0.0], [-11.608, 4.104, 0.0], [-3.869, 0.0, 1.935], [-5.804, 1.368, 1.935], [0.0, 0.0, 1.935], [-1.935, 1.368, 1.935], [-11.608, 0.0, 1.935], [-13.542, 1.368, 1.935], [-7.738, 0.0, 1.935], [-9.673, 1.368, 1.935], [-1.935, 2.736, 3.869], [-3.869, 4.104, 3.869], [-13.542, 2.736, 3.869], [0.0, 4.104, 3.869], [-9.673, 2.736, 3.869], [-11.608, 4.104, 3.869], [-5.804, 2.736, 3.869], [-7.738, 4.104, 3.869], [0.001, 0.001, 5.802], [-1.933, 1.371, 5.816], [-11.612, 0.005, 5.798], [-13.544, 1.379, 5.828], [-7.732, 0.003, 5.797], [-9.672, 1.372, 5.813], [-3.866, -0.004, 5.807], [-5.798, 1.366, 5.813], [-7.71, 4.096, 7.72], [-11.611, 4.116, 7.735], [-0.005, 4.116, 7.744], [-3.873, 4.088, 7.738], [-9.658, 2.759, 7.743], [-1.94, 2.731, 7.762], [-5.788, 2.708, 7.77], [-13.551, 2.75, 7.778], [-11.599, 5.567, 9.604], [-7.683, 5.471, 9.634], [-0.02, 5.513, 9.657], [-3.882, 5.398, 9.7], [-9.619, 1.355, 9.661], [-1.981, 1.33, 9.689], [-5.765, 1.354, 9.738], [-13.551, 1.42, 9.764], [-11.507, 4.205, 11.474], [-0.095, 4.05, 11.49], [-9.659, 2.797, 11.514], [-7.676, 4.052, 11.507], [-13.497, 2.92, 11.644], [-3.882, 4.017, 11.652], [-1.962, 2.618, 11.667], [-5.809, 2.619, 11.771], [-0.255, 4.866, 13.652], [-3.756, 5.238, 13.642], [-7.812, 4.826, 13.69], [-10.886, 4.73, 13.699], [-1.995, 1.461, 13.788], [-5.84, 1.411, 13.859], [-9.889, 2.465, 13.882], [-13.358, 5.585, 13.987], [-13.506, 2.62, 14.001], [-4.057, 1.359, 15.658], [-11.735, 2.724, 15.658], [-9.239, 4.063, 15.72], [-6.571, 2.755, 15.715], [-14.328, 4.089, 15.726], [-1.509, 2.749, 15.748], [-6.587, 5.442, 15.75], [-1.519, 5.482, 15.767], [-9.271, 1.272, 15.736], [-14.319, 1.346, 15.787], [-11.85, 5.441, 15.886], [-4.027, 4.076, 15.895], [-7.516, 1.356, 16.79], [-15.275, 2.733, 16.866], [-15.261, 5.459, 16.898], [-7.517, 4.089, 16.88], [-12.674, 4.062, 16.928], [-4.918, 5.467, 16.896], [-4.949, 2.694, 16.899], [-2.355, 1.379, 16.9], [-10.103, 5.414, 16.936], [-12.686, 1.375, 16.94], [-10.072, 2.686, 16.902], [-2.355, 4.106, 16.929], [-8.37, 2.694, 17.983], [-0.654, 1.367, 18.034], [-0.672, 4.105, 18.03], [-8.374, 5.457, 17.993], [-5.832, 1.346, 18.009], [-10.976, 4.044, 18.035], [-10.976, 1.35, 18.025], [-5.829, 4.087, 18.027], [-13.605, 2.726, 18.045], [-3.243, 2.708, 18.031], [-3.232, 5.496, 18.041], [-13.584, 5.442, 18.07], [-4.164, 4.096, 20.203], [-4.174, 1.36, 20.21], [-6.747, 5.456, 20.198], [-9.302, 4.081, 20.187], [-6.74, 2.718, 20.19], [-9.316, 1.351, 20.19], [-11.901, 5.441, 20.199], [-14.5, 4.081, 20.213], [-11.915, 2.706, 20.208], [-14.497, 1.35, 20.212], [-1.582, 5.463, 20.207], [-1.59, 2.724, 20.203], [-5.825, 4.089, 22.375], [-5.827, 1.354, 22.374], [-8.402, 5.454, 22.37], [-10.979, 4.082, 22.371], [-8.402, 2.718, 22.37], [-10.979, 1.345, 22.369], [-13.562, 5.452, 22.374], [-0.67, 4.089, 22.378], [-13.564, 2.717, 22.375], [-0.669, 1.352, 22.377], [-3.247, 5.459, 22.379], [-3.247, 2.724, 22.38], [-4.942, 5.46, 23.509], [-4.941, 2.723, 23.509], [-7.517, 1.351, 23.504], [-10.094, 5.45, 23.503], [-7.517, 4.087, 23.505], [-10.094, 2.715, 23.503], [-12.675, 1.347, 23.503], [-15.257, 5.455, 23.509], [-12.674, 4.083, 23.504], [-15.258, 2.719, 23.509], [-2.363, 1.355, 23.511], [-2.362, 4.091, 23.512], [-4.057, 4.093, 24.644], [-4.058, 1.357, 24.644], [-6.633, 5.457, 24.64], [-9.207, 4.084, 24.637], [-6.632, 2.72, 24.64], [-9.208, 1.348, 24.636], [-11.788, 5.451, 24.635], [-14.368, 4.085, 24.64], [-11.788, 2.713, 24.634], [-14.369, 1.349, 24.64], [-1.477, 5.458, 24.643], [-1.476, 2.721, 24.642], [-5.719, 4.09, 26.819], [-5.733, 1.358, 26.824], [-8.285, 5.451, 26.81], [-10.856, 4.075, 26.798], [-8.289, 2.718, 26.815], [-10.87, 1.34, 26.811], [-13.452, 5.443, 26.807], [-0.544, 4.091, 26.806], [-13.447, 2.713, 26.811], [-0.543, 1.356, 26.804], [-3.14, 5.472, 26.818], [-3.131, 2.735, 26.812]]}}], "notes_on_the_results": {"notes": ["the search could add or remove atoms at the chemical potentials given, as if from a reservoir, and the interface energy includes what that gained; had the two crystals been their only source, with pure elements left over, the same cells would give 1.95 J/m², or less if those elements reacted in turn"]}, "run_times": ["structure search with the learned potential PET-MAD, 3 runs (245 to 383 atoms): 1,082 to 2,058 s each on 16 vCPUs (AMD EPYC).", "r²SCAN relaxation in our DFT code, 2 runs (245 to 254 atoms): 459 to 564 s each on 16 vCPUs (AMD EPYC).", "r²SCAN single point in our DFT code (245 atoms): 2,529 s on 16 vCPUs (AMD EPYC).", "r²SCAN single point in our DFT code (254 atoms): 249 s on 60 vCPUs (Intel Xeon)."]}